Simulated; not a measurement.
{"material": "amorphous La₂O₃", "defect": "Hf in place of La", "method": "These results are calculated by density functional theory, in the hybrid HSE06 unless a key names another functional. The film is modelled by 6 periodic cells, with no surface, which were chosen from 9 for a low energy and a wide gap. First the learned potential PET-MAD-S 1.6 quenched them from the melt at about 400 K/ps, with springs to keep hot anions from pairing. r²SCAN then aged each by keeping whichever of over 100 local disturbances lowered it, and r²SCAN+rVV10 relaxed it to zero stress. Plain r²SCAN then relaxed its atoms once more. Each site is a random La atom of a cell. The film only relaxes about the defect, and isn't melted or annealed with it, so an impurity that was there during growth may be bonded otherwise. Our plane-wave PAW DFT code relaxed each charge at fixed volume and spin, first in r²SCAN (500 eV) from distorted starts and from the neighbouring charges' structures, and then in HSE06 (450 eV) from the best of those, at Γ. Spin–orbit coupling and zero-point motion are left out. Charged cells have Kumagai and Oba's correction, and vertical levels that of Gake et al., both in our own code, with the film's dielectric constants from perturbation theory in r²SCAN, at Γ in one to three of its cells.", "known_error": "In our tests, mostly on vacancies, H and main-group guests in oxides and nitrides, a site's thermodynamic level in HSE06 moved by 0.05 eV in VASP at the same structures (root mean square), by 0.2 in a cell four times as large, and by 0.2 with 60% more starts, which moved a mean of six sites by 0.1. Most hardly moved, and a few by 1 eV or more. Those starts moved HSE06's vertical levels by 0.4 eV, and formation energies in both HSE06 and r²SCAN by 0.2, apart from two sites in Si₃N₄. Where we compared them, HSE06's gaps of such cells lay from about 1.5 eV under measured ones (SiO₂ and AlN) to about 1 over (Nb₂O₅), so whether a level near an edge is in a real film's gap isn't settled.", "check_against_measurements": "In HSE06, eleven vertical levels in amorphous oxides were 0.9 eV from measured absorption, photoemission and detrapping energies (root mean square), which misses our bar of 0.6, though an absorption also has the attraction that these leave out. The error in a change was 1.2 eV, against 2.1 for predicting none. HSE06's thermodynamic levels in two silicate glasses failed against redox potentials in melts: under 80% of pairs were in order, and changes were worse than predicting none. A melt compensates each charge and these cells don't, and the errors follow the defect's charge, by about 1 eV for each unit.", "definitions": "A level is the Fermi level at which two relaxed charges are equal in energy, whatever barrier lies between them. A vertical level keeps the atoms of its first charge, and has no attraction between electron and hole. Each method's edges are its own highest filled and lowest empty levels of the same cell with nothing added. They can be tail states, and they and the film's own traps can lie on the miscoordinated atoms that a fast quench leaves. U is the level at which a charge gains an electron less that at which it loses one. It is given only at sites where every carrier is on or beside the defect, and the spin on the Hf changes in both steps with no bond between anions made or broken, so its mean needn't be the difference of the mean levels. A carrier counts as spread if under about half of it lies in a sphere of 15 atoms' volume. So small a cell can't hold a shallow, hydrogen-like state. A state with no unpaired electron is spin-restricted. Each method has its own state of each charge, which is the lowest that it found, except that one with a spread carrier has to be 0.7 eV lower to count, and one with a carrier trapped elsewhere 0.5 eV. Charges that weren't tried can be lower, as the film itself can trap further carriers. A bond is any contact within 0.45 Å of the covalent radii's sum that no third atom bridges at over 80°. Formation energies have the Fermi level at the method's own valence edge, and exchange atoms with hcp Hf and double hcp La. They leave out what the glass itself gained, where undoing the defect shows a gain. If the Hf held all the change, its formal valence would be the charge plus 3.", "charges_tried": ["+1", "0", "−1"], "sites": 5, "further_sites_left_out_as_their_cells_began_to_crystallise_in_the_search": ["site 6 of 6"], "levels": [{"charges": "+1/0", "above_valence_edge_in_hse06_ev": {"mean": 4.05, "standard_deviation": 0.38, "sites": 5}, "below_conduction_edge_in_hse06_ev": {"mean": 0.74, "standard_deviation": 0.37, "sites": 5}, "above_valence_edge_by_site_in_hse06_ev": [4.35, 3.46, 4.11, 4.4, 3.9], "above_valence_edge_where_all_carriers_are_on_or_beside_the_defect_in_hse06_ev": {"mean": 4.37, "standard_deviation": 0.04, "sites": 2}, "above_valence_edge_in_r2scan_ev": {"mean": 3.25, "standard_deviation": 0.39, "sites": 5}, "notes_on_hse06": ["At 3 of the 5 sites a carrier lies mainly on the film's atoms beyond the defect's first neighbours at charge 0, in a trap that the film has anyway or that the defect made."]}, {"charges": "0/−1", "above_valence_edge_in_hse06_ev": {"mean": 4.13, "standard_deviation": 0.37, "sites": 5}, "below_conduction_edge_in_hse06_ev": {"mean": 0.66, "standard_deviation": 0.39, "sites": 5}, "above_valence_edge_by_site_in_hse06_ev": [4.47, 4.06, 4.4, 3.54, 4.17], "above_valence_edge_where_all_carriers_are_on_or_beside_the_defect_in_hse06_ev": {"mean": 4.47, "sites": 1}, "above_valence_edge_in_r2scan_ev": {"mean": 3.37, "standard_deviation": 0.34, "sites": 5}, "notes_on_hse06": ["At 3 of the 5 sites a carrier lies mainly on the film's atoms beyond the defect's first neighbours at charge 0 and −1, in a trap that the film has anyway or that the defect made.", "At 1 of the 5 sites a carrier lies mainly on the film's atoms beyond the defect's first neighbours at charge −1, in a trap that the film has anyway or that the defect made."]}, {"charges": "+1/−1", "above_valence_edge_in_hse06_ev": {"mean": 4.09, "standard_deviation": 0.25, "sites": 5}, "below_conduction_edge_in_hse06_ev": {"mean": 0.7, "standard_deviation": 0.26, "sites": 5}, "above_valence_edge_by_site_in_hse06_ev": [4.41, 3.76, 4.26, 3.97, 4.04], "above_valence_edge_where_all_carriers_are_on_or_beside_the_defect_in_hse06_ev": {"mean": 4.41, "sites": 1}, "above_valence_edge_in_r2scan_ev": {"mean": 3.31, "standard_deviation": 0.24, "sites": 5}, "notes_on_hse06": ["At 4 of the 5 sites a carrier lies mainly on the film's atoms beyond the defect's first neighbours at charge −1, in a trap that the film has anyway or that the defect made."]}], "vertical_levels": [{"from_charge": "0", "to_charge": "+1", "above_valence_edge_in_hse06_ev": {"mean": 2.65, "standard_deviation": 0.32, "sites": 2}, "below_conduction_edge_in_hse06_ev": {"mean": 2.22, "standard_deviation": 0.24, "sites": 2}, "above_valence_edge_by_site_in_hse06_ev": [2.87, null, null, 2.42, null], "notes_on_hse06": ["At 3 of the 5 sites there is no value, as a carrier lay away from the defect, the orbital nearest the gap wasn't the defect's, the changed state wasn't found on it, or a calculation failed. The mean leaves such sites out."]}, {"from_charge": "−1", "to_charge": "0", "above_valence_edge_in_hse06_ev": {"mean": 3.61, "sites": 1}, "below_conduction_edge_in_hse06_ev": {"mean": 1.31, "sites": 1}, "above_valence_edge_by_site_in_hse06_ev": [3.61, null, null, null, null], "notes_on_hse06": ["At 4 of the 5 sites there is no value, as a carrier lay away from the defect, the orbital nearest the gap wasn't the defect's, the changed state wasn't found on it, or a calculation failed. The mean leaves such sites out."]}], "u_by_charge_in_hse06_ev": {"0": {"mean": 0.13, "sites": 1}}, "states_in_hse06": [{"charge": "+1", "sites_where_it_is_the_lowest_of_the_charges_tried_somewhere_in_the_gap": 5, "sites_by_unpaired_electrons": {"0": 5}, "bonds_of_the_added_Hf": {"O": {"mean_number": 5.8, "mean_length_angstrom": 2.12}}, "formation_energy_in_r2scan_ev": {"mean": -2.74, "standard_deviation": 0.23, "sites": 5}}, {"charge": "0", "sites_by_where_its_carriers_lie": {"some trapped elsewhere in the film": 3, "on or beside the defect": 2}, "sites_where_it_is_the_lowest_of_the_charges_tried_somewhere_in_the_gap": 4, "sites_by_unpaired_electrons": {"1": 5}, "sites_by_element_with_most_spin": {"La": 3, "Hf": 2}, "the_guests_spin_and_bonds_are_of": "the 2 of these sites with no carrier elsewhere", "spin_on_the_added_Hf_where_the_state_has_unpaired_electrons": {"mean": 0.44, "standard_deviation": 0.02, "sites": 2}, "bonds_of_the_added_Hf": {"O": {"mean_number": 4.5, "mean_length_angstrom": 2.06}}, "formation_energy_in_r2scan_ev": {"mean": 0.51, "standard_deviation": 0.45, "sites": 5}}, {"charge": "−1", "sites_by_where_its_carriers_lie": {"some trapped elsewhere in the film": 4, "on or beside the defect": 1}, "sites_where_it_is_the_lowest_of_the_charges_tried_somewhere_in_the_gap": 5, "sites_by_unpaired_electrons": {"2": 3, "0": 2}, "sites_by_element_with_most_spin": {"La": 3}, "the_guests_spin_and_bonds_are_of": "the 1 of these sites with no carrier elsewhere", "bonds_of_the_added_Hf": {"O": {"mean_number": 5.0, "mean_length_angstrom": 2.16}}, "formation_energy_in_r2scan_ev": {"mean": 3.89, "standard_deviation": 0.43, "sites": 5}}], "film": {"cells": 6, "atoms_in_a_cell": {"La": 42, "O": 63}, "atoms_of_all_its_cells_by_number_of_bonds_in_r2scan": {"La": {"5": 21, "6": 139, "7": 86, "8": 6}, "O": {"3": 15, "4": 277, "5": 82, "6": 4}}, "density_in_r2scan_rvv10_g_per_cm3": 6.2, "static_dielectric_constant_in_r2scan": 27.33, "electronic_dielectric_constant_in_r2scan": 4.31, "gap_in_hse06_ev": 4.76, "gap_in_r2scan_ev": 3.74, "cells_found_to_trap_one_hole_stably_with_nothing_added_in_hse06": "6 of 6", "level_of_that_hole_above_valence_edge_in_hse06_ev": {"mean": 0.87, "standard_deviation": 0.08, "sites": 6}, "cells_found_to_trap_one_electron_stably_with_nothing_added_in_hse06": "6 of 6", "level_of_that_electron_above_valence_edge_in_hse06_ev": {"mean": 4.09, "standard_deviation": 0.18, "sites": 6}}, "run_times": ["a batch of r²SCAN relaxations in our DFT code, 109 runs (105 atoms): 15 to 921 s each on 16 vCPUs (AMD EPYC, Intel Xeon).", "a batch of HSE06 relaxations in our DFT code, 44 runs (105 atoms): 56 to 1,595 s each on 16 vCPUs (AMD EPYC).", "a batch of HSE06 single points in our DFT code, 2 runs (105 atoms): 56 to 148 s each on 16 vCPUs (AMD EPYC)."]}